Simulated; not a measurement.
{"property": "capture of carriers at a defect's level", "host": "bixbyite In₂O₃", "formula": "In2O3", "space_group": "Ia-3", "defect": "C on a site of O next to W on a site of In", "symbol": "C_O–W_In", "level": "(+2/+1)", "lies_on": "site 2 of In's 2 kinds (6 O at a mean 2.19 Å in the crystal)", "series": ["Capture at the levels of C_O–W_In in bixbyite In₂O₃", "Capture at the (+2/+1) level of C_O in bixbyite In₂O₃, alone and with a neighbouring defect", "Capture at the (+2/+1) level of W_In in bixbyite In₂O₃, alone and with a neighbouring defect"], "method": "Every value is calculated by DFT, and not measured, in our plane-wave PAW DFT code. Each is under its method's name: the screened hybrid HSE06; DD-r²SCAN, which is r²SCAN with a share of 1/ε∞ = 0.232 of unscreened exact exchange; the middle-range hybrid HISS; or plain r²SCAN, whose gap is too narrow. The cell has 160 sites, on r²SCAN's lattice, with one mean-value k-point and smooth cutoffs centred on 510 eV (HSE06 and HISS) and 540 eV (DD-r²SCAN and r²SCAN). Each charge's start came from a search of many sites, shapes and spins in r²SCAN and HSE06, on an earlier build. HSE06 relaxed those starts. To find two states that a downhill path joins, one charge's structure is then given the other charge and relaxed. Each method relaxed both states at those spins, and followed each along the line through the minima, with closed shells kept unpolarised. Lower electronic states were searched for at both minima's structures, and not at the other points. The points take a looser SCF tolerance than the default, which moved a test's energy by under 0.2 meV. Where the carrier leaves its orbital on the defect, the difference of the two curves is extended as a straight line. Levels have Kumagai and Oba's correction (Phys. Rev. B 89, 195205), and count from that method's own band edges. The ions beyond the cell are added, as a second vibration that a point charge displaces, to the relaxation energies, Huang–Rhys factors, light, barriers and cross-sections. Cross-sections follow Alkauskas, Yan and Van de Walle (Phys. Rev. B 90, 075202), on each method's anharmonic curves. All take HSE06's electron–phonon coupling with the bands within 26 meV of the edge, uncorrected for the cell's charge, and a point charge's Sommerfeld factor at HSE06's harmonic mean mass. That analysis is by our own code. There is no spin–orbit coupling, dispersion term, vibrational entropy or narrowing of the gap by vibrations.", "lab_check": {"result": "This kind missed most of the marks that were set before it was compared with measurements. Only its levels passed. The figures are HSE06's, mostly for Si, Ge and GaN, and no gate oxide or silicon nitride was checked.", "levels": "Passed in HSE06 and DD-r²SCAN, and missed in the other two. 55 of 57 were found, and missed by 0.13 eV on average (10% of the gap), and by up to 0.67. DD-r²SCAN's missed by 0.13, HISS's by 0.18 and r²SCAN's by 0.28. Differences within a host missed by 0.14 eV, which is 90% of their mean size, though those over 0.2 eV had the right sign in 93% of pairs. The only three in oxides (Ga₂O₃ and ZnO) were all about 0.4 eV too shallow (34 to 71% of their depth). HSE06's gaps of GaN and AlN are 8% too narrow, and the other hybrids' 5 to 16% too wide. Oxides' gaps may be further off.", "relaxation_energies": "Missed. 20 were too large by 0.17 eV on average (53% of the measured mean), as an offset and not a factor, and the other hybrids' were larger still. In GaN about 0.07 eV of that comes from how the measured ones are defined. Changes within a host were good to 28%, and those over 0.1 eV had the right sign in 96% of pairs. Ten phonon energies were 37% too low, largely as they leave out the ions beyond the cell.", "light": "Missed. All 16 energies were too low, by 0.45 eV on average (17%; DD-r²SCAN's missed by 12% and HISS's by 11%) and by up to 1.3 in ZnO, though changes over 0.2 eV within a host all had the right sign. Ten widths in GaN were within 11% on average, but their order was unreliable.", "cross_sections": "Missed badly. 30 of 44 got a value. The 16 that release under three times their relaxation energy were off by a median factor of 10, and by up to 10⁵. The other 14 were off by a median factor of about 6,000, and by up to 10¹⁰ or more, nearly all too low, as were all 7 at attractive centres.", "barriers": "Missed. The cross-sections' own had a value for only 11, which missed by 0.02 eV on average, or as much as their size. Of the 16 classical barriers on the curves, 8 were under 0.1 eV, and the rest were 0.12 to 2.3 eV. So a high barrier or a small cross-section here doesn't show that the real capture is slow."}, "known_error": "A random sample, of 69 levels of 25 defects, was repeated in HSE06 in a cell about twice as large, at one k-point. In gaps over 2 eV the levels moved by 0.3% of the gap on average, the relaxation energies by 1.5% of their mean and the barriers by 5% of theirs. In narrower gaps those were 1.3%, 7% and 27%, the last mostly in a few cases. Cross-sections typically moved under twofold, but at worst by over 10⁵ (in Ge). By the later, fuller set of those repeats, about one in nine distances between the minima, and one in seven Huang–Rhys factors, moved by 10% or more. Searching 26 crossings in all coordinates changed their barriers by about 20% of their mean, and lowered 5 by over 0.1 eV. In a small cell, VASP's HSE06 repeated 172 sums of the two relaxation energies to 0.3% of their mean in the wider gaps, and to 0.5% in the narrower. In one more it ended in another electronic state, and was 55% higher. A barrier that rests on an extended curve is rough. Searching 61 defects again, with three times the random moves, found a lower state at 7 of their 183 stable charges (4%).", "definitions": "Q is the mass-weighted distance along the straight line from the higher charge's minimum (x = 0) to the lower's (x = 1). A charge's relaxation energy is its energy at the other's structure above its own minimum. Its phonon energy is from the cell's curvature along Q about that minimum, and its Huang–Rhys factor counts the phonons in its relaxation. A barrier on the curves is the least classical energy at which the two states meet, with the carrier at its band's edge. Tunnelling or a crossing off the line can make a real activation energy far lower, and a repulsive centre's field adds to it. Marcus's is (released − λ)²/4λ, for the mean relaxation energy λ, where the two are within twofold. A capture is inverted if it releases more than the final charge's relaxation energy. Light's energies are vertical ones, between the level and that band's edge. They're given where they lie in the gap and both charges keep the carrier on the defect, and don't show that it glows. A width is at half height, for a Gaussian. It takes one vibration along the line for all those in the cell, and so is narrower than they would give wherever soft and stiff ones both take part. A cross-section is for direct capture by many phonons alone, into one final structure, and is the coefficient over √(3kT/m), with the density-of-states mass. It leaves out capture through excited or hydrogen-like states, other vibrations, Auger capture and light, so a real one can be far larger. The carrier is taken to be in its band, though many oxides trap holes by themselves. A host's atom between the sites, with an empty site beside it, has sometimes just swung aside by about 1 Å, with its bonds whole. A small v is a vacancy.", "notes_with_values_in_HSE06_unless_they_name_another_method": ["In this host HSE06 traps a hole with no defect, about 0.12 eV from its band's edge. So a defect binds one only by as much as its level is deeper than that.", "Some of these results are doubtful; see the notes after them."], "band_gap_eV": {"HSE06": 2.6, "DD-r²SCAN": 3.52, "HISS": 3.55, "r²SCAN": 1.67}, "level_above_valence_band_eV": {"HSE06": 1.52, "DD-r²SCAN": 2.05, "HISS": 2.06, "r²SCAN": 0.88}, "distance_between_the_minima_u½Å": {"HSE06": 2.57, "DD-r²SCAN": 2.65, "HISS": 2.75, "r²SCAN": 2.43}, "longest_move_of_an_atom_Å": {"HSE06": 0.15, "DD-r²SCAN": 0.14, "HISS": 0.15, "r²SCAN": 0.14}, "part_of_each_relaxation_energy_from_ions_beyond_the_cell_eV": 0.22, "states": [{"charge": 2, "net_spin_μB": 1, "structure_in_HSE06": "One W lies on a 6-fold site of In, with 5 O at 1.85 to 2.17 Å and 1 C at 1.94 Å. One C lies 0.37 Å from a 4-fold site of O, with 1 W at 1.94 Å, 3 In at 2.26 to 2.46 Å and 3 O at 2.53 to 2.86 Å. Those two atoms are 1.94 Å apart.", "relaxation_energy_eV": {"HSE06": 0.92, "DD-r²SCAN": 1.0, "HISS": 1.08, "r²SCAN": 0.79}, "phonon_energy_meV": {"HSE06": 30, "DD-r²SCAN": 30, "HISS": 31, "r²SCAN": 29}, "Huang_Rhys_factor": {"HSE06": 27.0, "DD-r²SCAN": 29.0, "HISS": 31.0, "r²SCAN": 23.0}}, {"charge": 1, "net_spin_μB": 0, "structure_in_HSE06": "One W lies on a 6-fold site of In, with 1 C at 1.84 Å and 5 O at 1.93 to 2.22 Å. One C lies 0.34 Å from a 4-fold site of O, with 1 W at 1.84 Å, 3 In at 2.23 to 2.36 Å and 2 O at 2.68 to 2.71 Å. Those two atoms are 1.84 Å apart.", "relaxation_energy_eV": {"HSE06": 0.94, "DD-r²SCAN": 1.02, "HISS": 1.1, "r²SCAN": 0.81}, "phonon_energy_meV": {"HSE06": 31, "DD-r²SCAN": 32, "HISS": 32, "r²SCAN": 30}, "Huang_Rhys_factor": {"HSE06": 26.0, "DD-r²SCAN": 28.0, "HISS": 30.0, "r²SCAN": 23.0}}], "electron_capture": {"reaction": "C_O–W_In(+2) + e⁻ → C_O–W_In(+1)", "centre": "attractive", "energy_released_eV": {"HSE06": 1.08, "DD-r²SCAN": 1.47, "HISS": 1.48, "r²SCAN": 0.79}, "barrier_on_the_curves_eV": {"HSE06": 0.01, "DD-r²SCAN": 0.06, "HISS": 0.04, "r²SCAN": 0.0}, "Marcus's_barrier_eV": {"HSE06": 0.01, "DD-r²SCAN": 0.05, "HISS": 0.04, "r²SCAN": 0.0}, "emitted_light_eV": {"HSE06": 0.15, "DD-r²SCAN": 0.46, "HISS": 0.39}, "absorbed_light_that_frees_the_carrier_eV": {"HSE06": 2.0, "DD-r²SCAN": 2.47, "HISS": 2.56, "r²SCAN": 1.58}, "direct_multiphonon_cross_section_at_300_K_cm²": {"HSE06": 1.8e-14, "DD-r²SCAN": 4.8e-15, "HISS": 8.4e-15, "r²SCAN": 1.8e-14}, "its_range_among_the_hybrids_in_decades": 0.6, "in_HSE06": {"coupling_eV_per_u½Å": 0.012, "coupling_taken_at": "C_O–W_In(+1)", "Sommerfeld_factor_at_300_K": 14.0, "coefficient_at_300_K_cm³_per_s": 4.4e-07, "cross_section_cm²": {"150 K": 3.6e-14, "450 K": 1.1e-14}, "its_activation_energy_near_300_K_eV": -0.03}}, "hole_capture": {"reaction": "C_O–W_In(+1) + h⁺ → C_O–W_In(+2)", "centre": "repulsive", "energy_released_eV": {"HSE06": 1.52, "DD-r²SCAN": 2.05, "HISS": 2.06, "r²SCAN": 0.88}, "barrier_rests_on_an_extended_curve_in": "DD-r²SCAN and HISS", "barrier_on_the_curves_eV": {"r²SCAN": 0.0}, "Marcus's_barrier_eV": {"HSE06": 0.1, "DD-r²SCAN": 0.27, "HISS": 0.22, "r²SCAN": 0.0}, "emitted_light_eV": {"HSE06": 0.6, "DD-r²SCAN": 1.05, "HISS": 0.99, "r²SCAN": 0.09}, "its_width_at_0_K_eV": {"HSE06": 0.44, "DD-r²SCAN": 0.46, "HISS": 0.48}, "absorbed_light_that_frees_the_carrier_eV": {"HSE06": 2.46, "DD-r²SCAN": 3.06, "HISS": 3.16}, "doubts_on_the_cross_section": "A point charge overstates the repulsion of so heavy or weakly screened a carrier.", "direct_multiphonon_cross_section_at_300_K_cm²": {"HSE06": 2.8e-22, "DD-r²SCAN": 2e-24, "HISS": 8e-24, "r²SCAN": 4.5e-21}, "its_range_among_the_hybrids_in_decades": 2.1, "in_HSE06": {"coupling_eV_per_u½Å": 0.0058, "coupling_taken_at": "C_O–W_In(+2)", "Sommerfeld_factor_at_300_K": 3.1e-06, "coefficient_at_300_K_cm³_per_s": 1.4e-15, "cross_section_cm²": {"150 K": 2.7e-24, "450 K": 3.1e-21}, "its_activation_energy_near_300_K_eV": 0.16}}, "agreement_between_methods": {"the_level_lies": {"in the gap's upper half": "HSE06, DD-r²SCAN, HISS and r²SCAN"}, "the_lower_barrier_on_the_curves_is": {"the electron's": "HSE06, DD-r²SCAN and HISS", "neither, within 0.05 eV or both too high": "r²SCAN"}, "the_electron's_capture_is": {"inverted": "HSE06, DD-r²SCAN and HISS", "not inverted": "r²SCAN"}, "the_hole's_capture_is": {"inverted": "HSE06, DD-r²SCAN, HISS and r²SCAN"}, "range_of_λ_among_the_hybrids_as_percent_of_its_mean": 16}, "atoms_in_HSE06": {"orbital_that_takes_the_carrier": "By Löwdin's projections at x = 0.5 and one k-point, which can make like atoms differ, it has 43% on C1 (mostly p), 17% on W1 (mostly d), 10% on O5 (mostly p) and 6% on O1 (mostly p), and 1% on the half of the atoms that is furthest from the defect.", "bonds_and_near_distances_that_change_most_Å_from_+2_to_+1": ["O3–W1 1.949 → 2.057", "In4–O3 2.385 → 2.286", "In3–C1 2.456 → 2.359", "W1–C1 1.939 → 1.843", "In6–O2 2.434 → 2.339", "O1–In5 2.401 → 2.306"], "columns": "atom | place at x = 0, in Å from the defect's middle | move to x = 1, in Å | moments at x = 0 and 1, in μB | Bader charges likewise", "nearest_atoms": ["W1 | 0.69 -0.31 0.61 | -0.07 0.04 -0.09 | 0.09 0.00 | 2.86 2.70", "C1 | -0.69 0.31 -0.61 | -0.01 0.02 -0.01 | 0.50 0.00 | -1.18 -1.38", "O1 | -0.28 -1.68 1.39 | -0.01 -0.02 0.05 | 0.06 0.00 | -1.22 -1.27", "O2 | 1.73 -1.65 -0.25 | -0.06 -0.01 -0.06 | 0.00 0.00 | -1.25 -1.27", "O3 | 2.11 0.44 1.71 | -0.03 0.05 0.04 | 0.00 0.00 | -1.26 -1.29", "O4 | -0.40 0.85 2.04 | -0.03 0.04 -0.03 | 0.01 0.00 | -1.31 -1.31", "O5 | 1.77 0.93 -0.80 | 0.15 0.01 -0.01 | 0.12 0.00 | -1.27 -1.31", "In1 | -1.83 -0.59 -2.34 | 0.00 0.00 0.03 | 0.02 0.00 | 1.89 1.87", "In2 | -1.84 1.97 0.53 | 0.00 -0.02 0.00 | 0.02 0.00 | 1.89 1.89", "In3 | 0.35 2.02 -2.03 | 0.00 -0.07 0.06 | 0.05 0.00 | 1.92 1.90", "In4 | 1.01 2.01 3.12 | 0.01 -0.01 -0.03 | 0.00 0.00 | 1.97 1.97", "In5 | 0.38 -3.17 3.15 | -0.01 0.04 -0.04 | 0.00 0.00 | 1.98 1.98", "In6 | 0.99 -3.13 -2.04 | 0.01 0.03 0.02 | 0.00 0.00 | 1.98 1.98"]}, "curves_in_HSE06": {"columns": "x | Q in u½Å | the cell's energy in eV above its own minimum, of C_O–W_In(+2) | of C_O–W_In(+1). Brackets mark a point that the curve leaves out, as one charge's electrons are changing their state there or before it, and a dash one that wasn't obtained.", "points": ["-1.95 | -5.01 | 2.478 | –", "-1.42 | -3.65 | 1.396 | (2.909)", "-0.93 | -2.39 | 0.599 | (2.167)", "-0.45 | -1.15 | 0.140 | 1.395", "0.00 | 0.00 | 0.000 | 0.713", "0.25 | 0.64 | 0.044 | 0.411", "0.50 | 1.29 | 0.174 | 0.186", "0.75 | 1.93 | 0.392 | 0.047", "1.00 | 2.57 | 0.695 | 0.000", "1.43 | 3.68 | 1.410 | 0.147", "1.87 | 4.81 | (2.314) | 0.609", "2.31 | 5.93 | – | 1.409", "2.76 | 7.09 | – | 2.610"]}, "host_crystal": {"primitive_cell_Å": ["5.0785 5.0785 5.0785", "5.0785 -5.0785 -5.0785", "-5.0785 5.0785 -5.0785"], "supercell_matrix": [[-1, 1, 0], [-1, -1, -2], [-1, -2, -1]], "nearest_image_Å": 14.4, "means_over_directions_in_r²SCAN": {"optical_permittivity": 4.31, "static_permittivity": 10.5, "mean_longitudinal_optical_phonon_meV": 70}, "masses_of_one_band_and_valley_in_HSE06": {"electron": {"density_of_states": 0.22, "harmonic_mean": 0.22}, "hole": {"density_of_states": 5.0, "harmonic_mean": 4.4}}}, "notes_on_the_results": {"notes_with_values_in_HSE06_unless_they_name_another_method": ["C_O–W_In(+2) is never the lowest charge (a negative U), by at least 0.35 eV: +3 and +1 are equal at 1.81 eV from the valence band's edge.", "This C_O–W_In(+1) lies 0.06 eV above the lowest that was found at that charge. The level between the two charges' lowest states is at 1.46 eV from the valence band's edge."]}, "run_times": ["HSE06 relaxation and search for lower electronic states in our DFT code, 3 runs (160 atoms): 34 to 36 s each on one H100.", "HSE06 in our DFT code: both charges' relaxations, the points of both curves, and the searches for lower electronic states (160 atoms): 249 s on one H100.", "HSE06 relaxation of the perfect supercell, and band edges in the primitive cell, in our DFT code (160 atoms): 18 s on one H200.", "HSE06 electron–phonon couplings with the band edges in our DFT code (160 atoms): 246 s on one H100.", "DD-r²SCAN in our DFT code: both charges' relaxations, the points of both curves, and the searches for lower electronic states (160 atoms): 312 s on one H100.", "DD-r²SCAN relaxation of the perfect supercell, and band edges in the primitive cell, in our DFT code (160 atoms): 17 s on one H100.", "HISS in our DFT code: both charges' relaxations, the points of both curves, and the searches for lower electronic states (160 atoms): 316 s on one H100.", "HISS relaxation of the perfect supercell, and band edges in the primitive cell, in our DFT code (160 atoms): 38 s on one H200.", "r²SCAN in our DFT code: both charges' relaxations, the points of both curves, and the searches for lower electronic states (160 atoms): 1,108 s on 32 vCPUs (Intel Xeon 6975P-C).", "r²SCAN relaxation of the perfect supercell, and band edges in the primitive cell, in our DFT code (160 atoms): 28 s on 32 vCPUs (AMD EPYC)."]}